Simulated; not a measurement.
{"formula": "MgCoB", "space_group": "P4/nmm", "property": "orbital make-up of the electronic states", "method": {"name": "r²SCAN, with Löwdin's projections of the states", "program": "our DFT code", "known_error": "In our tests on 61 crystals, our DFT code and VASP agreed within 0.05 eV on a centre and 1 point on a share nine times in ten, but another choice of orbitals often changes a share by 10 to 60% of itself, and typically moves a centre by 0.1 eV, or by 0.3 for an early metal's d and 0.7 for a metal's p."}, "notes": ["Our DFT code projects the states on free atoms' orbitals, made orthogonal by Löwdin's method, and our own script averages over energy, so counts and shares are approximate.", "A shell's centre is the mean energy of the middle 80% of its filled states, over all its element's atoms, and its marks are the means around their 10% and 90% points. Its count includes its share of the bonds, so a formally empty shell has one too.", "Energies are from the Fermi level, and states are counted down to −12 eV, or −17 for B 2p. A shell may have gaps between its marks, so its centre is a mean and needn't be a level. Weight in a distant band can pull a mark far out, and the centre too.", "Densities of states are of both spins, and are converged to about 5%, except beside narrow peaks and in dips. Those at the Fermi level are averaged over about 0.1 eV, so beside a steep edge they take in its tail.", "The rest of the states lies in shells that aren't named, such as most elements' outer s, or in no orbital, as between the atoms. Most metals' empty p shells aren't projected on, so their neighbours' counts and shares take in part of that weight.", "The remaining notes are on the crystal's structure and ground state.", "r²SCAN puts the magnetic metals Cr, Fe and Co too low in energy beside many of their compounds, so one that has been made can seem unstable, most of all where that element is among its competing phases."], "structure": {"origin_choice": 2, "cell": {"a": 3.501, "c": 5.647}, "sites": [["Mg", "2c", 0.25, 0.25, 0.3416], ["Co", "2a", 0.75, 0.25, 0], ["B", "2c", 0.25, 0.25, 0.826]], "relaxed_in": "r²SCAN", "starting_structure": "a calculated one from the Alexandria database"}, "values": {"filled_shells": {"Co 3d": {"electrons_per_atom": 8.0, "centre_eV": -2.26, "lower_mark_eV": -4.7, "upper_mark_eV": -0.7}, "B 2p": {"electrons_per_atom": 3.0, "centre_eV": -3.73, "lower_mark_eV": -6.0, "upper_mark_eV": -1.2}}, "states_at_the_fermi_level_per_eV_per_atom": 0.21, "mean_states_per_eV_per_atom_in_ranges_from_the_fermi_level": {"−1.5 to 0 eV": 0.88, "−0.3 to 0 eV": 0.26, "0 to 0.3 eV": 0.16, "0 to 1.5 eV": 0.36}, "shares_at_the_fermi_level_percent": {"Co 3d": 49, "B 2p": 31, "the rest": 19}, "states_at_the_fermi_level_per_eV_per_atom_of_its_element": {"Co 3d": 0.3, "B 2p": 0.19}}, "ground_state": {"method": "r²SCAN", "program": "our DFT code", "energy_above_hull_meV_per_atom": 56, "magnetic_order": "none"}, "notes_on_the_results": {"notes": ["Within 1.5 eV of the Fermi level the density of states, per eV and atom and averaged over about 0.1 eV, is highest (1.50) at −1.35 eV. It stays above half of that from −1.58 to −0.58 eV, which reaches beyond those 1.5 eV. Within 1.5 eV of the Fermi level it is lowest (0.15) at +0.25 eV.", "The remaining notes are on the crystal's structure and ground state.", "The crystal lies 56 meV per atom above another structure of this formula, one from our own calculations in space group P2_1/c."]}, "run_times": {"this_property": ["Our DFT code, r²SCAN single point with density of states (6 atoms, 700 k-points, 4,332-point k-mesh for the density of states): 19 s on 4 vCPUs (AMD EPYC)."]}}